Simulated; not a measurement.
{"formula": "Co", "space_group": "P6_3/mmc", "property": "Bader charges", "method": {"name": "r²SCAN, with Bader's analysis of the density", "program": "our DFT code", "known_error": "In our tests on over 100 crystals, our DFT code's and VASP's mean charges of an element differed by 0.01 e in the median, and by about 0.3 e at most, in perchlorates, where our DFT code's match a calculation with all the electrons."}, "notes": ["A Bader charge is not an oxidation state: in a salt it's usually smaller, and in an alloy it also counts how the atoms share the space.", "Our own script averages the atoms' charges, and gives any maximum of the density on a bond between two like atoms of a non-metal or metalloid to those atoms.", "Electrons between the atoms, as in an electride, count as an atom's unless the density has a maximum there.", "The remaining notes are on the crystal's structure and ground state.", "A real form can lie above another if it is made at high pressure or temperature. DFT can also misrank two forms, as r²SCAN puts rutile above anatase, and hcp Co above bcc.", "r²SCAN can give a metal moments that are too large, or that the real one lacks, and can choose the wrong order."], "values": {"mean_charges_e": {"Co": 0.0}, "mean_basin_volumes_Å3": {"Co": 10.6}}, "structure": {"cell": {"a": 2.471, "c": 4.018}, "sites": [["Co", "2c", "1/3", "2/3", 0.25]], "relaxed_in": "r²SCAN", "starting_structure": "a measured one from the Crystallography Open Database"}, "ground_state": {"method": "r²SCAN", "program": "our DFT code", "energy_above_hull_meV_per_atom": 34, "magnetic_order": "ferromagnetic"}, "notes_on_the_results": {"notes": ["The remaining notes are on the crystal's structure and ground state.", "The crystal lies 34 meV per atom above another structure of this formula, one from the Materials Project in space group Im-3m."]}, "run_times": {"this_property": ["Our DFT code, r²SCAN single point with Bader charges (2 atoms, 12,393 k-points, spin-polarised): 19 s on 4 vCPUs (AMD EPYC)."]}}